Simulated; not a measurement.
{"property": "migration barrier of a dopant or an impurity", "host": "Si", "host_structure": "diamond-cubic", "guest": "La", "defect": "interstitial La", "charge": 3, "unpaired_electrons": 0, "choice_of_charge": "Only this charge was tried. It needn't be the stable one at a given Fermi level.", "definition": "The highest point of the lowest path that was found on which the guest can travel without end in at least one direction, counted from the defect's lowest form (a form is a relaxed local minimum), at a fixed charge and spin. As for diffusion in equilibrium, the path needn't pass through that form, though a guest that starts there has to get out of it first. The guest may take a host atom's site while that atom stays beside it (within 3.3 Å for the lowest form, unless the path has a lower one, and about 4.7 Å on the way, or 0.3 Å more in the larger cell). It leaves out the energy to form the defect, and any trapping at others.", "method": "Plane-wave PAW DFT in our DFT code, on the host's r²SCAN lattice, with the supercell fixed and all atoms free. Forms were relaxed from many starts and joined by climbing-image elastic bands, in r²SCAN at 420 eV, in 64 sites with 2×2×2 k-points. The search then went on from its low forms and hops in 216 sites with one mean-value k-point. In all it took 127 relaxations and 113 bands in r²SCAN. r²SCAN's barrier is from single points on the deciding structures, at 520 eV with 2×2×2 k-points. HSE06's adds to each of those the change from r²SCAN to HSE06 in the 64-site cell, where both relaxed the forms and the bands. HSE06 had no search of its own. The barrier has no spin polarisation. Single points at 420 eV, with the searches' k-points, then tested the lowest form and the highest saddle against r²SCAN's triplet and, if that lay under 2.5 eV above, against a start with opposite spins. Warnings about magnetism can come from those. A charged cell has a uniform background, and no correction, which would nearly cancel in a barrier. There is no zero-point, thermal, spin–orbit or added dispersion term.", "known_errors": "Against measured barriers of interstitials, r²SCAN missed 13 in covalent semiconductors, mostly silicon, by 0.11 eV on average (at worst 0.75 too low); 5 of H, Li and He in TiO₂, SnO₂ and In₂O₃ by 0.42 eV on average (at worst 1.15 too low); and 10 loosely measured ones, most in nitrides, by 0.43 eV on average (at worst 1.15 too low). HSE06 did about as well. None was of a halogen or in HfO₂, ZrO₂ or Al₂O₃, and a measured barrier can include trapping or be along a harder direction. The search can miss a lower form or path. A second one, with other random starts and twice the effort, moved 3 of 97 barriers by over 0.1 eV. VASP, on the same structures, came within 0.02 eV of 18 r²SCAN barriers of closed-shell defects in hosts with a gap, on average, and 0.11 at worst.", "doubts": ["Some of these results are doubtful; see the notes after them."], "migration_barrier_eV": {"r2SCAN": 1.08, "HSE06": 1.31}, "r2SCAN_barrier_is_for_travel": "in all three dimensions", "directions": {"about": "These are r²SCAN's as relaxed, and those by extent count from form A. Directions and planes are in the conventional cell, and stand for their equivalents, which together may span more dimensions than one path does. All but the lowest had a lighter search, and so are upper bounds.", "r2SCAN_barriers_by_extent_of_travel_eV": {"in all three dimensions": 1.05}}, "path": {"about": "Structures and energies here are r²SCAN's as relaxed, before the final single points, and energies count from form A. A letter stands for all of a form's copies by symmetry, and a hop may be taken either way. Up to five of the lowest forms are listed, with those on the path. Other atoms than those named may lie well off their sites.", "forms": {"A": {"r2SCAN_energy_eV": 0.0, "is": "La between the sites. Nearest to the guest are 4 Si at 2.66 to 2.67 Å and 6 Si at 2.91 Å."}, "B": {"r2SCAN_energy_eV": 0.31, "is": "La between the sites, with a displaced Si atom 2.9 Å from it. Nearest to the guest are 10 Si at 2.83 to 3.51 Å."}, "C": {"r2SCAN_energy_eV": 0.51, "is": "La between the sites. Nearest to the guest are 9 Si at 2.76 to 3.12 Å."}, "D": {"r2SCAN_energy_eV": 1.07, "is": "La between the sites, with a displaced Si atom 3.3 Å from it. Nearest to the guest are 2 Si at 2.77 Å and 7 Si at 3.18 to 3.35 Å."}}, "hops": [{"hop": 1, "between": ["A", "B"], "largest_moves": "La by 1.7 Å, Si by 1.6 Å and Si by 1.4 Å", "r2SCAN_energies_along_it_eV": [0.0, 0.28, 1.05, 0.76, 0.52, 0.51, 0.38, 0.32], "is_the_highest": true}], "a_sequence_of_hops_that_repeats": [1, 1], "at_the_highest_saddle": "Nearest to the guest are 9 Si at 2.60 to 2.95 Å and 1 Si at 3.19 Å."}, "other_spins_with_energies_over_this_lowest_form": [{"unpaired_electrons": 2, "lowest_form_eV": {"r2SCAN": 0.26, "HSE06": 0.5}, "top_of_its_path_eV": {"r2SCAN": 0.94, "HSE06": 1.17}}], "r2SCAN_as_relaxed_by_sites_in_the_supercell_eV": {"64": 1.08, "216": 1.05, "64, for the larger cell's form and saddle": 1.08}, "structures": {"about": "The cells are the host's r²SCAN ones. The atoms are those within 4.5 Å of the guest, in Å from it, as r²SCAN relaxed them. The saddle needn't lie beside the lowest form.", "space_group": "Fd-3m (227)", "conventional_cell_ang": [[5.444, 0.0, 0.0], [0.0, 5.444, 0.0], [0.0, 0.0, 5.444]], "supercell_ang": [[0.0, -16.332, 0.0], [-16.332, 0.0, 0.0], [0.0, 0.0, -16.332]], "lowest_form": ["La 0.00 0.00 0.00", "Si -1.54 -1.54 1.54", "Si 1.54 1.54 1.54", "Si 1.54 -1.54 -1.54", "Si -1.54 1.54 -1.54", "Si -2.91 0.00 0.00", "Si 0.00 2.91 0.00", "Si 0.00 0.00 -2.91", "Si 0.00 -2.91 0.00", "Si 0.00 0.00 2.91", "Si 2.91 0.00 0.00"], "highest_saddle": ["La 0.00 0.00 0.00", "Si -1.73 0.88 1.72", "Si 1.76 1.07 -1.76", "Si -1.44 -1.89 -1.46", "Si 1.47 -1.89 1.45", "Si 0.57 2.80 -0.56", "Si -0.04 -0.51 2.89", "Si -2.90 -0.52 0.04", "Si 0.09 -0.44 -2.91", "Si 2.91 -0.45 -0.08", "Si 0.04 -3.19 -0.04", "Si 1.47 3.67 1.35", "Si -1.33 3.69 -1.47", "Si -4.07 0.93 -1.39", "Si 1.39 0.93 4.08", "Si -2.67 2.25 -2.78", "Si 2.78 2.24 2.68", "Si -1.32 0.93 -4.18", "Si 4.19 0.93 1.32"]}, "notes_on_the_results": {"doubts": ["At the highest saddle the closed shell isn't the lowest electronic state. With opposite spins free to part, and no net moment, a single point is lower in r²SCAN by 0.04 eV; in HSE06, on r²SCAN's structure in the smaller cell, by 0.18 eV; in HSE06, at its own highest saddle in the smaller cell, by 0.11 eV. The barrier as calculated is the closed shell's, and so may be too high.", "If the spin changes on the way, to 2 unpaired electrons, the barrier in r²SCAN could be as low as 0.94 eV. The crossing between the spins wasn't calculated.", "If the spin changes on the way, to 2 unpaired electrons, the barrier in HSE06 could be as low as 1.17 eV. The crossing between the spins wasn't calculated."]}, "warnings_in_any_run_including_those_set_aside": {"cutoff_below_recommended": "The cutoff of 420 eV is below the recommended 500 eV.", "barrier_in_doubt": "The path is highest at an end point, so it has no barrier, to the accuracy of force_tolerance.", "neb_end_point": "The last end point has a residual force of 0.0556 eV/Å, so the barrier from this end point is underestimated.", "lost_moment": "An atom or the cell lost its initial magnetic moment.", "changed_spin": "The magnetic moment of an atom or the cell changed by 0.1 Bohr magnetons between two SCF runs.", "neb_electronic_states": "The barrier may be based on energies from two different electronic states.", "gap_may_close": "The band gap may be spurious or overestimated because this calculation uses exact exchange with too few k-points.", "excitonic_instability": "At image 4: This calculation may have missed a lower-energy state that has a band gap or unpaired electrons."}, "run_times": ["a first look at one charge, with several r²SCAN relaxations side by side, in our DFT code (65 atoms): 188 s on 16 vCPUs (AMD EPYC).", "a stretch of the search, which is many r²SCAN relaxations and elastic bands, in our DFT code, 9 runs (65 to 217 atoms): 880 to 6,755 s each on 16 vCPUs (AMD EPYC).", "r²SCAN single point, in our DFT code, 6 runs (65 atoms): 15 to 37 s each on 16 vCPUs (AMD EPYC).", "r²SCAN single point, at the higher cutoff and on the finer mesh, in our DFT code, 5 runs (217 atoms): 136 to 352 s each on 16 vCPUs (AMD EPYC).", "relaxations in r²SCAN and then in HSE06, in our DFT code, 2 runs (65 atoms): 85 to 262 s each on 16 vCPUs (AMD EPYC).", "elastic bands in r²SCAN and then in HSE06, with their ends' relaxations, in our DFT code, 3 runs (65 atoms): 732 to 1,445 s each on 16 vCPUs (AMD EPYC).", "HSE06 single point, in our DFT code, 2 runs (65 atoms): 83 to 250 s each on 16 vCPUs (AMD EPYC).", "r²SCAN single points that test a closed shell against spin-polarised states, in our DFT code (217 atoms): 331 s on 16 vCPUs (AMD EPYC).", "r²SCAN and HSE06 single points that test a closed shell against spin-polarised states, in our DFT code, 2 runs (65 atoms): 514 to 577 s each on 16 vCPUs (AMD EPYC).", "a stretch of the search, which is many r²SCAN relaxations and elastic bands, in our DFT code (217 atoms): 3,401 s on 32 vCPUs (AMD EPYC)."]}